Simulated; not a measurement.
{"formula": "Bi2MgO6", "space_group": "P4_2/mnm", "property": "Seebeck coefficient against doping and temperature", "of": {"carriers": "holes"}, "method": {"name": "Boltzmann equation at a constant relaxation time, on HSE06's bands with spin–orbit coupling, as our own script fitted them to its levels and r²SCAN's", "program": "The DFT code and BoltzTraP2 26.3.1", "known_error": "In our tests on five undoped semimetals at 300 K, it had the wrong sign in two, and missed the measured coefficients by 8 to 79 μV/K, while it gave another, Fe₂VAl, a false gap of about 1 eV. In our tests on 16 doped crystals with gaps under 1 eV in r²SCAN, it missed 66 measured coefficients by 20 μV/K in the median, and nine in ten by under 70. Our checks add no k-points between the lines that a note describes, so a value can occasionally be off by several times what they show, above all where many bands cross near an edge, as in a supercell."}, "notes": ["Each mass is that of one parabolic band with as many holes and the same conductivity or Seebeck coefficient.", "The values without an axis are for grains of all orientations side by side.", "While one sign of carrier conducts, the coefficient depends on how the relaxation time changes with energy, and not on its length. The second set of values has scattering in proportion to the density of states, which in doped crystals missed measurements by more, nearly always falling short, and sometimes had the wrong sign.", "The highest power factor is sought among the dopings of 10¹⁷ to 10²¹ per cm³ that give the coefficient the carriers' own sign, and leave the Fermi level within 0.5 eV of the gap.", "Doping only moves the Fermi level in the static crystal's bands, which is crude at 10²¹ per cm³. Phonon drag and polarons are left out, and whether the crystal can be so doped or so heated isn't calculated.", "The remaining notes are on the crystal's structure and ground state.", "The ground state's two gaps alone don't show whether spin–orbit coupling has inverted the bands."], "caution": "Some of these results are doubtful; see the notes after them.", "structure": {"cell": {"a": 4.843, "c": 9.762}, "sites": [["Bi", "4e", 0, 0, 0.333], ["Mg", "2a", 0, 0, 0], ["O", "4f", 0.3035, 0.3035, 0], ["O", "8j", 0.3075, 0.3075, 0.3344]], "relaxed_in": "r²SCAN", "starting_structure": "a calculated one from the Materials Project"}, "values": {"net_doping_per_cm3": [1e+18, 1e+19, 1e+20, 1e+21], "seebeck_coefficient_microvolt_per_K": {"300 K": [554, 357, 174, 57], "600 K": [654, 456, 264, 107], "900 K": [658, 520, 325, 152]}, "seebeck_coefficient_with_scattering_by_density_of_states_microvolt_per_K": {"300 K": [499, 303, 124, 16], "600 K": [588, 391, 199, 43], "900 K": [null, 432, 251, 75]}, "seebeck_coefficient_by_axis_microvolt_per_K": {"a": {"300 K": [554, 357, 174, 53], "600 K": [651, 453, 260, 101], "900 K": [659, 515, 320, 147]}, "c": {"300 K": [554, 357, 175, null], "600 K": [662, 464, 272, 120], "900 K": [656, 530, 336, 163]}}, "conductivity_over_relaxation_time_1e18_per_ohm_m_s": {"300 K": [0.016, 0.16, 1.6, 13], "600 K": [0.014, 0.14, 1.4, 11], "900 K": [0.012, 0.12, 1.1, 9.6]}, "conductivity_over_relaxation_time_by_axis_1e18_per_ohm_m_s": {"a": {"300 K": [0.018, 0.18, 1.7, 13], "600 K": [0.015, 0.15, 1.5, 12], "900 K": [0.013, 0.12, 1.2, 9.8]}, "c": {"300 K": [0.014, 0.14, 1.3, 11], "600 K": [0.012, 0.12, 1.2, 11], "900 K": [0.011, 0.11, 1.1, 9.3]}}, "undoped_seebeck_coefficient_microvolt_per_K": {"600 K": -750, "900 K": -526}, "undoped_seebeck_coefficient_with_scattering_by_density_of_states_microvolt_per_K": {"600 K": -926, "900 K": -618}, "undoped_seebeck_coefficient_by_axis_microvolt_per_K": {"a": {"600 K": -724, "900 K": -513}, "c": {"600 K": -797, "900 K": -551}}, "undoped_conductivity_over_relaxation_time_1e18_per_ohm_m_s": {"600 K": 0.00012, "900 K": 0.0079}, "undoped_conductivity_over_relaxation_time_by_axis_1e18_per_ohm_m_s": {"a": {"600 K": 0.00012, "900 K": 0.0075}, "c": {"600 K": 0.00013, "900 K": 0.0086}}, "undoped_carriers_of_each_sign_per_cm3": {"600 K": 910000000000000.0, "900 K": 6.3e+16}, "fermi_level_below_the_valence_band_top_eV": {"300 K": [-0.1, -0.04, 0.03, 0.19], "600 K": [-0.26, -0.14, -0.02, 0.17], "900 K": [-0.46, -0.28, -0.09, 0.12]}, "conductivity_mass_in_electron_masses": {"300 K": [1.7, 1.7, 1.8, 2.2], "600 K": [2.0, 2.0, 2.0, 2.5], "900 K": [2.4, 2.4, 2.5, 2.9]}, "seebeck_mass_in_electron_masses": {"300 K": [1.6, 1.6, 1.6, 1.9], "600 K": [1.7, 1.7, 1.8, 2.0], "900 K": [1.9, 1.9, 1.9, 2.1]}, "highest_power_factor_over_relaxation_time_1e10_W_per_m_K2_s": {"300 K": 5.0, "600 K": 14, "900 K": 22}, "doping_at_that_power_factor_per_cm3": {"300 K": 2e+20, "600 K": 6e+20, "900 K": 1e+21}, "seebeck_coefficient_at_that_power_factor_microvolt_per_K": {"300 K": 128, "600 K": 137, "900 K": 154}, "gap_of_these_bands_eV": 1.09}, "ground_state": {"method": "r²SCAN", "program": "dft", "energy_above_hull_meV_per_atom": 14, "magnetic_order": "none"}, "notes_on_the_results": {"notes": ["The bands are r²SCAN's, corrected by a fit to HSE06's own levels at 48 k-points. Near the edges the fit misses a point that is left out of it by about 7 meV, on average.", "The bands have a gap of 1.09 eV, against a gap of 0.14 eV in r²SCAN with spin–orbit coupling.", "Within 0.3 eV of their top, the valence bands have maxima at Γ (one valley).", "The sums count the calculated bands' states within 1.2 eV of the band edges, with BoltzTraP2's limit on the Fermi function's argument (fd._FD_XMAX) set to 60. For the second set, our script finds the mean squared velocity at each energy in bins of 0.005 meV, on up to eight randomly shifted k-meshes.", "BoltzTraP2 interpolated the bands from 199 k-points that symmetry leaves distinct, and misses further points near the edges by about 1 meV. The crystal's lattice planes lie up to 9.8 Å apart, so each k-point near a band edge was put on a line of 12 across the zone, at right angles to those planes. As a check, the sums were repeated with lines of half as many, and with a Fourier series that is smoother from one line to the next, each time with other random shifts. That changes the given tables of Seebeck coefficients and conductivities by 5% or less, with a coefficient's size taken as at least 86 μV/K and at most 500. Any that it changes by over 5%, or doesn't give, is null, as is an axis's coefficient wherever its conductivity is. So is any mass or power factor that rests on one, or itself changes by over 10%, or whose best doping isn't settled.", "The undoped crystal's own electrons and holes change the coefficient by 10 μV/K or more up to 10¹⁸ per cm³ at 900 K, and the second set's often at heavier doping and lower temperature too. Those values hang on the gap, and on giving electrons and holes the same relaxation time.", "The undoped values hang on the gap, and the coefficient above all on the assumption that electrons and holes have the same relaxation time. At 600 and 900 K they hold only for a perfect crystal, since a real one's defects can outnumber so few carriers. At 300 K so few carriers cross the gap that they aren't given.", "The remaining notes are on the crystal's structure and ground state.", "In r²SCAN, a gap as narrow as this crystal's is often half the real one, or less."]}, "run_times": {"this_property": ["r²SCAN+SOC single point with band energies, 6 runs (18 atoms, 72 k-points): from 26 s (bands at 6 k-points) to 3.1 min (bands at 68 k-points) on 16 vCPUs, summing to 7.3 min.", "Gaussian-process model of a hybrid's correction to the bands, 4 runs: 1 to 3 s each on 4 vCPUs (AMD EPYC), summing to 8 s.", "HSE06+SOC single point with band energies, 3 runs (18 atoms, 16 k-points, light settings): from 5.8 min (bands at 12 k-points) to 9.8 min (bands at 18 k-points) on 16 vCPUs (AMD EPYC), summing to 22 min.", "BoltzTraP2, band interpolation and Boltzmann transport, 3 runs (18 atoms, 15 bands): from 14 s (136 irreducible k-points) to 15 s (199 irreducible k-points) on 4 vCPUs (AMD EPYC), summing to 44 s.", "BoltzTraP2, band interpolation and search for valleys (18 atoms, 15 bands, 70 irreducible k-points): 3 s on 4 vCPUs (AMD EPYC).", "Together these used 8.0 vCPU-hours."]}}